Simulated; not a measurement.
{"material": "Au(111) on PtCoO₂(11−20) (delafossite structure)", "family": "metal films on metallic oxides", "design": {"metal": "Au(111)", "substrate": "PtCoO2(11-20)"}, "interface": "Au(111) on PtCoO₂(11−20) (delafossite structure)", "metal_structure": "fcc", "model": "A clean film on a clean face, at 0 K. It is strained to a common cell with at least six of its atoms to a layer, and never to a smaller one or a multiple of that, even where the two lattices match, so it usually meets the face at many different sites. The work of adhesion is the work to part them, or twice the metal's surface energy if that is less. The contact angle follows from it by the Young–Dupré equation.", "method": "r²SCAN+rVV10 with PAW at 450 eV, in the DFT code. The learned potential PET-MAD searched for the face's reconstruction and the film's placing, and DFT relaxed the lowest that it found, with the ceramic's lower half held and the film's outer layers rigid. There is no dipole correction. Each material's crystal and surface energy, and an insulator's band edges, were calculated once beforehand, and aren't among this design's timed runs.", "check_against_measurements": {"summary": "No measurement of wetting was found for these crystals, so the values are unchecked. On insulating oxides and halides, the same method's changes were 0.73 J/m² off, against 0.84 for predicting none.", "properties": {}}, "caution": "Some of these results are doubtful; see the notes after them.", "work_of_adhesion_J_per_m2": 1.76, "work_to_part_J_per_m2": 1.76, "work_to_part_before_sides_relax_J_per_m2": 2.04, "work_to_part_by_PET_MAD_J_per_m2": 1.14, "given_back_as_sides_relax_J_per_m2": {"film": 0.19, "ceramic": 0.09}, "contact_angle_degrees": 64, "metal_surface_energy_J_per_m2": 1.22, "ceramic_surface_energy_mean_of_both_faces_J_per_m2": 2.42, "first_layer_above_highest_ceramic_atom_angstrom": 2.21, "first_layer_to_nearest_ceramic_atom": {"Au–Co": {"least_angstrom": 2.55, "mean_angstrom": 3.1, "film_atoms": 12, "film_atoms_near_the_least": 4, "near_means_within_angstrom": 0.35}, "Au–Pt": {"least_angstrom": 2.67, "mean_angstrom": 3.21, "film_atoms": 12, "film_atoms_near_the_least": 6, "near_means_within_angstrom": 0.35}, "Au–O": {"least_angstrom": 2.43, "mean_angstrom": 2.84, "film_atoms": 12, "film_atoms_near_the_least": 3, "near_means_within_angstrom": 0.35}}, "in_the_top_angstrom_of_a_cell_of_the_bare_face": "2 O, 1 Co and 1 Pt", "area_angstrom2": 86.5, "film_principal_strains": [0.0211, -0.0303], "angle_as_laid_between_film_shortest_in_plane_bond_and_face_shortest_repeat_degrees": 31.3, "k_mesh": [5, 2, 1], "crystals": ["PtCoO₂ is indexed in R-3m, with a = 2.811 Å, c = 17.763 Å, as DFT relaxed it. It started from the Materials Project's entry mp-19210, which PET-MAD relaxed first."], "structure_relaxed_by_PET_MAD": {"cell_angstrom": [[4.869, 0.0, 0.0], [0.0, 17.763, 0.0], [0.0, 0.0, 27.626]], "elements": ["Co", "Co", "Co", "Pt", "Pt", "Pt", "O", "O", "O", "O", "O", "O", "Co", "Co", "Co", "Pt", "Pt", "Pt", "O", "O", "O", "O", "O", "O", "Co", "Co", "Co", "Pt", "Pt", "Pt", "O", "O", "O", "O", "O", "O", "Co", "Co", "Co", "Pt", "Pt", "Pt", "O", "O", "O", "O", "O", "O", "Co", "Co", "Co", "Pt", "Pt", "Pt", "O", "O", "O", "O", "O", "O", "Co", "Co", "Co", "Pt", "Pt", "Pt", "O", "O", "O", "O", "O", "O", "Au", "Au", "Au", "Au", "Au", "Au", "Au", "Au", "Au", "Au", "Au", "Au", "Au", "Au", "Au", "Au", "Au", "Au", "Au", "Au", "Au", "Au", "Au", "Au", "Au", "Au", "Au", "Au", "Au", "Au", "Au", "Au", "Au", "Au", "Au", "Au", "Au", "Au", "Au", "Au", "Au", "Au", "Au", "Au", "Au", "Au", "Au", "Au"], "positions_angstrom": [[4.06, 2.964, 5.564], [2.437, 8.886, 5.564], [0.813, 14.807, 5.564], [2.437, 0.004, 5.669], [0.814, 5.925, 5.669], [4.06, 11.846, 5.669], [0.752, 3.955, 5.501], [3.998, 9.876, 5.501], [2.375, 15.797, 5.501], [2.497, 1.975, 5.5], [0.874, 7.896, 5.5], [4.12, 13.817, 5.5], [1.624, 2.963, 6.836], [0.001, 8.884, 6.836], [3.247, 14.805, 6.836], [0.002, 0.002, 6.892], [3.248, 5.923, 6.892], [1.625, 11.844, 6.892], [3.232, 3.935, 6.9], [1.609, 9.856, 6.9], [4.855, 15.777, 6.9], [0.016, 1.99, 6.898], [3.262, 7.911, 6.898], [1.639, 13.832, 6.898], [4.058, 2.96, 8.314], [2.435, 8.882, 8.314], [0.812, 14.803, 8.314], [2.435, 0.0, 8.314], [0.812, 5.921, 8.314], [4.058, 11.842, 8.314], [0.812, 3.927, 8.314], [4.058, 9.848, 8.314], [2.435, 15.77, 8.314], [2.435, 1.994, 8.314], [0.812, 7.915, 8.314], [4.058, 13.836, 8.314], [1.619, 2.96, 9.724], [-0.001, 8.883, 9.716], [3.251, 14.801, 9.723], [-0.003, -0.002, 9.71], [3.244, 5.92, 9.706], [1.622, 11.842, 9.705], [3.246, 3.919, 9.716], [1.628, 9.84, 9.715], [0.006, 15.759, 9.72], [-0.006, 2.003, 9.718], [3.246, 7.925, 9.714], [1.625, 13.844, 9.711], [4.045, 2.957, 11.168], [2.435, 8.885, 11.163], [0.828, 14.799, 11.165], [2.426, -0.003, 11.086], [0.803, 5.92, 11.112], [4.072, 11.841, 11.115], [0.793, 3.92, 11.157], [4.053, 9.847, 11.144], [2.435, 15.774, 11.13], [2.439, 1.985, 11.126], [0.822, 7.918, 11.116], [4.081, 13.838, 11.154], [1.607, 2.934, 12.553], [0.014, 8.843, 12.536], [3.265, 14.816, 12.553], [-0.016, -0.007, 12.428], [3.223, 5.911, 12.426], [1.65, 11.849, 12.412], [3.174, 3.932, 12.473], [1.574, 9.875, 12.461], [4.874, 15.774, 12.5], [0.016, 1.966, 12.474], [3.292, 7.892, 12.465], [1.696, 13.82, 12.464], [8.168, 2.111, 14.838], [5.803, 0.577, 14.912], [8.212, 5.125, 15.035], [5.768, 3.679, 14.905], [8.16, 7.978, 14.96], [5.706, 6.492, 14.021], [8.298, 10.957, 14.538], [5.75, 9.392, 14.988], [8.316, 13.871, 14.932], [5.834, 12.365, 14.97], [8.207, 16.888, 14.707], [5.856, 15.368, 14.878], [5.003, 2.08, 17.303], [7.449, 0.597, 17.298], [5.007, 5.058, 17.337], [7.442, 3.555, 17.34], [4.991, 7.968, 17.314], [7.398, 6.54, 17.339], [4.994, 10.946, 17.326], [7.442, 9.493, 17.301], [5.041, 13.916, 17.346], [7.473, 12.415, 17.333], [5.002, 16.877, 17.309], [7.454, 15.42, 17.277], [6.656, 2.077, 19.759], [4.221, 0.597, 19.759], [6.656, 5.038, 19.759], [4.221, 3.558, 19.759], [6.656, 7.998, 19.759], [4.221, 6.518, 19.759], [6.656, 10.959, 19.759], [4.221, 9.479, 19.759], [6.656, 13.92, 19.759], [4.221, 12.439, 19.759], [6.656, 16.88, 19.759], [4.221, 15.4, 19.759], [8.279, 2.077, 22.126], [5.845, 0.597, 22.126], [8.279, 5.038, 22.126], [5.845, 3.558, 22.126], [8.279, 7.998, 22.126], [5.845, 6.518, 22.126], [8.279, 10.959, 22.126], [5.845, 9.479, 22.126], [8.279, 13.92, 22.126], [5.845, 12.439, 22.126], [8.279, 16.88, 22.126], [5.845, 15.4, 22.126]]}, "structure_relaxed_by_DFT": {"cell_angstrom": [[4.869, 0.0, 0.0], [0.0, 17.763, 0.0], [0.0, 0.0, 27.626]], "elements": ["Co", "Co", "Co", "Pt", "Pt", "Pt", "O", "O", "O", "O", "O", "O", "Co", "Co", "Co", "Pt", "Pt", "Pt", "O", "O", "O", "O", "O", "O", "Co", "Co", "Co", "Pt", "Pt", "Pt", "O", "O", "O", "O", "O", "O", "Co", "Co", "Co", "Pt", "Pt", "Pt", "O", "O", "O", "O", "O", "O", "Co", "Co", "Co", "Pt", "Pt", "Pt", "O", "O", "O", "O", "O", "O", "Co", "Co", "Co", "Pt", "Pt", "Pt", "O", "O", "O", "O", "O", "O", "Au", "Au", "Au", "Au", "Au", "Au", "Au", "Au", "Au", "Au", "Au", "Au", "Au", "Au", "Au", "Au", "Au", "Au", "Au", "Au", "Au", "Au", "Au", "Au", "Au", "Au", "Au", "Au", "Au", "Au", "Au", "Au", "Au", "Au", "Au", "Au", "Au", "Au", "Au", "Au", "Au", "Au", "Au", "Au", "Au", "Au", "Au", "Au"], "positions_angstrom": [[4.06, 2.964, 5.564], [2.437, 8.886, 5.564], [0.813, 14.807, 5.564], [2.437, 0.004, 5.669], [0.814, 5.925, 5.669], [4.06, 11.846, 5.669], [0.752, 3.955, 5.501], [3.998, 9.876, 5.501], [2.375, 15.797, 5.501], [2.497, 1.975, 5.5], [0.874, 7.896, 5.5], [4.12, 13.817, 5.5], [1.624, 2.963, 6.836], [0.001, 8.884, 6.836], [3.247, 14.805, 6.836], [0.002, 0.002, 6.892], [3.248, 5.923, 6.892], [1.625, 11.844, 6.892], [3.232, 3.935, 6.9], [1.609, 9.856, 6.9], [4.855, 15.777, 6.9], [0.016, 1.99, 6.898], [3.262, 7.911, 6.898], [1.639, 13.832, 6.898], [4.058, 2.96, 8.314], [2.435, 8.882, 8.314], [0.812, 14.803, 8.314], [2.435, 0.0, 8.314], [0.812, 5.921, 8.314], [4.058, 11.842, 8.314], [0.812, 3.927, 8.314], [4.058, 9.848, 8.314], [2.435, 15.77, 8.314], [2.435, 1.994, 8.314], [0.812, 7.915, 8.314], [4.058, 13.836, 8.314], [1.619, 2.96, 9.718], [-0.0, 8.885, 9.711], [3.254, 14.803, 9.719], [0.0, -0.0, 9.688], [3.245, 5.921, 9.682], [1.626, 11.844, 9.682], [3.242, 3.925, 9.708], [1.625, 9.847, 9.709], [0.004, 15.767, 9.714], [-0.002, 1.996, 9.712], [3.248, 7.919, 9.71], [1.63, 13.839, 9.707], [4.045, 2.959, 11.159], [2.434, 8.888, 11.158], [0.835, 14.802, 11.159], [2.431, -0.0, 11.095], [0.806, 5.922, 11.109], [4.074, 11.847, 11.114], [0.798, 3.923, 11.138], [4.056, 9.854, 11.124], [2.445, 15.778, 11.118], [2.432, 1.987, 11.117], [0.818, 7.918, 11.11], [4.078, 13.841, 11.143], [1.608, 2.946, 12.54], [0.008, 8.865, 12.519], [3.271, 14.822, 12.545], [-0.008, -0.002, 12.409], [3.233, 5.913, 12.393], [1.65, 11.855, 12.386], [3.186, 3.929, 12.467], [1.585, 9.87, 12.468], [4.892, 15.772, 12.503], [0.001, 1.98, 12.483], [3.285, 7.903, 12.474], [1.69, 13.838, 12.471], [8.118, 2.105, 14.743], [5.759, 0.564, 14.884], [8.157, 5.134, 14.986], [5.717, 3.682, 14.87], [8.127, 7.982, 14.898], [5.688, 6.447, 13.997], [8.289, 10.955, 14.496], [5.715, 9.365, 14.943], [8.31, 13.847, 14.896], [5.832, 12.334, 14.926], [8.158, 16.886, 14.624], [5.833, 15.346, 14.794], [4.989, 2.079, 17.202], [7.444, 0.597, 17.197], [4.985, 5.06, 17.248], [7.433, 3.549, 17.237], [4.973, 7.959, 17.227], [7.374, 6.547, 17.257], [4.984, 10.948, 17.244], [7.436, 9.502, 17.207], [5.039, 13.92, 17.248], [7.463, 12.415, 17.25], [4.989, 16.875, 17.209], [7.441, 15.43, 17.169], [6.663, 2.082, 19.609], [4.228, 0.602, 19.609], [6.663, 5.042, 19.609], [4.228, 3.562, 19.609], [6.663, 8.003, 19.609], [4.228, 6.523, 19.609], [6.663, 10.964, 19.609], [4.228, 9.483, 19.609], [6.663, 13.924, 19.609], [4.228, 12.444, 19.609], [6.663, 16.885, 19.609], [4.228, 15.404, 19.609], [8.286, 2.082, 21.976], [5.851, 0.602, 21.976], [8.286, 5.043, 21.976], [5.851, 3.562, 21.976], [8.286, 8.003, 21.976], [5.851, 6.523, 21.976], [8.286, 10.964, 21.976], [5.851, 9.483, 21.976], [8.286, 13.924, 21.976], [5.851, 12.444, 21.976], [8.286, 16.885, 21.976], [5.851, 15.404, 21.976]]}, "notes_on_the_results": {"known_limit": "There is no Hubbard U, and no spin unless the metal is a magnet, so the oxide's metal ions at the cut face may be poorly described. "}, "run_times": ["search of a film's placings with PET-MAD (120 atoms): 43 s on 16 vCPUs (AMD EPYC).", "r²SCAN+rVV10 relaxation of a slab, 5 runs (48 to 120 atoms): 224 to 928 s each on 16 vCPUs (AMD EPYC, Intel Xeon)."]}